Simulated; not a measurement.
{"formula": "AgCrO4", "space_group": "P2_1/c", "property": "orbital make-up of the electronic states", "method": {"name": "r²SCAN+rVV10, with Löwdin's projections of the states", "program": "our DFT code", "known_error": "In our tests on 61 crystals, our DFT code and VASP agreed within 0.05 eV on a centre and 1 point on a share nine times in ten, but another choice of orbitals often changes a share by 10 to 60% of itself, and typically moves a centre by 0.1 eV, or by 0.3 for an early metal's d and 0.7 for a metal's p."}, "notes": ["Our DFT code projects the states on free atoms' orbitals, made orthogonal by Löwdin's method, and our own script averages over energy, so counts and shares are approximate.", "A shell's centre is the mean energy of the middle 80% of its filled states, over all its element's atoms, and its marks are the means around their 10% and 90% points. Its count includes its share of the bonds, so a formally empty shell has one too.", "What a shell has below the lowest energy that is counted, as in the 2s bands of N, O and F, is left out, so its count can be short.", "Energies are from the valence-band top, and states are counted down to −12 eV. A shell may have gaps between its marks, so its centre is a mean and needn't be a level. Weight in a distant band can pull a mark far out, and the centre too.", "The shares of the highest filled and the lowest empty state are means over any states that are degenerate with them. Those within 0.3 eV can differ, since a flatter band nearby can outweigh that state.", "The rest of the states lies in shells that aren't named, such as most elements' outer s, or in no orbital, as between the atoms. Most metals' empty p shells aren't projected on, so their neighbours' counts and shares take in part of that weight.", "The remaining notes are on the crystal's structure and ground state.", "Without a U, the gap in r²SCAN+rVV10 of a compound with moments on an open d shell can be several times too narrow.", "r²SCAN+rVV10 can choose the wrong magnetic order, or give one to a crystal that really has none."], "caution": "The crystal's structure or ground state is in some doubt; see the notes after the results.", "structure": {"cell": {"a": 5.48, "b": 8.19, "c": 8.55, "beta": 124.51}, "sites": [["Ag", "4e", 0.0814, -0.0203, 0.3371], ["Cr", "4e", 0.3762, 0.1945, 0.1444], ["O", "4e", 0.2117, 0.0687, 0.9679], ["O", "4e", 0.1853, 0.1259, 0.5861], ["O", "4e", 0.3944, 0.1149, 0.3293], ["O", "4e", 0.2927, 0.7307, 0.2964]], "relaxed_in": "r²SCAN+rVV10", "starting_structure": "a calculated one from the Alexandria database"}, "values": {"filled_shells": {"Ag 4d": {"electrons_per_atom": 9.3, "centre_eV": -2.81, "lower_mark_eV": -5.2, "upper_mark_eV": -0.8}, "Cr 3d": {"electrons_per_atom": 3.9, "centre_eV": -4.16, "lower_mark_eV": -5.5, "upper_mark_eV": -2.0}, "O 2p": {"electrons_per_atom": 4.7, "centre_eV": -3.0, "lower_mark_eV": -5.3, "upper_mark_eV": -0.8}}, "shares_within_0.3_eV_of_the_valence_band_top_percent": {"O 2p": 56, "Ag 4d": 35, "Cr 3d": 5, "the rest": 5}, "shares_within_0.3_eV_of_the_conduction_band_bottom_percent": {"O 2p": 44, "Ag 4d": 41, "Cr 3d": 11, "the rest": 5}, "shares_of_the_highest_filled_state_percent": {"O 2p": 58, "Ag 4d": 35, "Cr 3d": 3, "the rest": 5}, "shares_of_the_lowest_empty_state_percent": {"Ag 4d": 43, "O 2p": 40, "Cr 3d": 11, "the rest": 6}}, "ground_state": {"method": "r²SCAN+rVV10", "program": "our DFT code", "energy_above_hull_meV_per_atom": 66, "magnetic_order": "antiferromagnetic"}, "notes_on_the_results": {"notes": ["The remaining notes are on the crystal's structure and ground state.", "The crystal's relaxation moved far from the starting structure.", "The crystal's strongest bonds, judged by their lengths, formed layers before its relaxation, and now form a three-dimensional network.", "Another structure of this formula, one from the Materials Project in space group Cmcm, lies 6 meV per atom below the crystal."]}, "run_times": {"this_property": ["Our DFT code, r²SCAN+rVV10 single point with density of states (24 atoms, 96 k-points, 560-point k-mesh for the density of states, spin-polarised): 4.1 min on 16 vCPUs (AMD EPYC)."]}}